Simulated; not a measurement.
{"material": "β-Al₀.₇₅In₀.₅Ga₀.₇₅O₃/β-AlIn₀.₅Ga₀.₅O₃ on β-Ga₂O₃(−201)", "family": "junctions of β-Ga₂O₃'s alloys", "design": {"substrate": "beta-Ga2O3", "face": "-201", "first": "beta-Al0.75In0.5Ga0.75O3", "second": "beta-AlIn0.5Ga0.5O3"}, "junction": "β-Al₀.₇₅In₀.₅Ga₀.₇₅O₃/β-AlIn₀.₅Ga₀.₅O₃ on β-Ga₂O₃(−201)", "structure": "β-gallia", "substrate": "β-Ga₂O₃", "face": "(−201)", "method": {"program": "dft", "version": "0.2.0 for most permittivities and relaxations of superlattices", "settings": "PAW at 520 eV. Each layer is relaxed in r²SCAN as a strained bulk crystal. Its band edges are those of a dielectric-dependent hybrid, which is PBE0 with its share of exact exchange set once to the inverse of the layer's electronic permittivity in r²SCAN. r²SCAN adds the shifts from a finer k-mesh and from spin–orbit coupling. The potentials at the atoms of an r²SCAN superlattice line up the two layers, whose middles are held while the interfaces relax, and the barriers are the mean of its two interfaces'."}, "check_against_measurements": {"summary": "The barrier for electrons was compared with 10 measured junctions of β-(Al,Ga)₂O₃ on β-Ga₂O₃ (Bhuiyan et al., 2020, 2021 and 2023; Wakabayashi et al., 2018), each a valence offset from photoemission plus measured gaps, with up to 52% Al, which was rounded to eighths. Its mean error was 0.07 eV in a value and 0.12 eV in a change between two junctions, but nine of the ten come from one laboratory and are uncertain by 0.15 to 0.2 eV, and four are on (100), which isn't offered here since its calculated value depends by up to 0.2 eV on where the alloy's cell is cut. The barrier for holes, on which the type of alignment rests, failed its check, and the face's effect, alloys with In or more Al, other substrates and the gaps are unchecked.", "properties": {"barrier for electrons": {"bar": "met", "least_change_taken_as_resolved": "0.2 eV"}}, "failed": {"barrier for holes": "an error in a change of 0.133 eV, against a bar of 0.06 and 0.125 for predicting no change"}}, "warnings": "An alloy is one small ordered cell, the interfaces are undoped, and the atoms don't vibrate. Whether a layer could be grown, or would relax its strain, separate or take another structure, is untested.", "definitions": "The barrier for electrons is the second layer's conduction edge less the first's, and that for holes is the first's valence edge less the second's. Of the four methods, the last is the result, and the only one that the check against measurements speaks of. The substrate only sets the lattice in the plane. Strain is positive under tension, against a lattice that in an alloy is interpolated linearly between calculated ones.", "barriers_from_the_first_layer_into_the_second_eV": {"r²SCAN": {"electrons": 0.08, "holes": 0.012}, "HSE06": {"electrons": 0.067, "holes": 0.013}, "dielectric-dependent hybrid": {"electrons": 0.092, "holes": 0.067}, "that hybrid with spin–orbit coupling": {"electrons": 0.092, "holes": 0.067}}, "calculated_alignment": "between straddling and staggered, as one barrier is under 0.1 eV", "layers": [{"material": "β-Al₀.₇₅In₀.₅Ga₀.₇₅O₃", "is_an_ordered_model_of_an_alloy": true, "strains_along_the_cell_vectors_in_the_plane_percent": [-2.07, -1.46], "principal_strains_in_the_plane_percent": [-2.07, -1.46], "strain_along_the_growth_percent": 1.88, "mean_bonds_A": {"In–O": 2.128, "Al–O": 1.963, "Al–O in tetrahedra": 1.797, "Ga–O in tetrahedra": 1.835}, "electronic_permittivity_r2scan": 3.53, "share_of_exact_exchange": 0.283, "orbitals_of_the_edges_r2scan": {"valence": {"O 2p": 0.971, "Al 3p": 0.011}, "conduction": {"O 2s": 0.271, "O 2p": 0.115, "In 5s": 0.23, "In 5p": 0.02, "Al 3s": 0.089, "Al 3p": 0.005, "Ga 4s": 0.263, "Ga 4p": 0.007}}, "gap_eV": {"r²SCAN": 2.822, "HSE06": 3.907, "dielectric-dependent hybrid": 4.968, "that hybrid with spin–orbit coupling": 4.969}, "structure_before_relaxing_A": {"symbols": ["O", "O", "O", "O", "O", "O", "O", "O", "O", "O", "O", "O", "In", "Al", "In", "Al", "Al", "Ga", "Ga", "Ga"], "cell": [[14.736743, 0.0, 0.0], [0.0, 3.039, 0.0], [3.493066, 0.0, 4.76209]], "positions": [[3.307452, 0.0, 1.033373], [10.675824, 1.5195, 1.033373], [13.073655, 0.0, 1.04766], [5.705284, 1.5195, 1.04766], [8.235087, 0.0, 1.261954], [15.603459, 1.5195, 1.261954], [9.994722, 0.0, 3.500136], [2.626351, 1.5195, 3.500136], [5.156154, 0.0, 3.71443], [12.524526, 1.5195, 3.71443], [14.922358, 0.0, 3.728716], [7.553986, 1.5195, 3.728716], [5.031451, 0.0, 0.028573], [12.399823, 1.5195, 0.028573], [13.198358, 0.0, 4.733517], [5.829987, 1.5195, 4.733517], [14.755267, 0.0, 1.833405], [7.386895, 1.5195, 1.833405], [3.474543, 0.0, 2.928685], [10.842914, 1.5195, 2.928685]]}, "structure_after_relaxing_A": {"symbols": ["O", "O", "O", "O", "O", "O", "O", "O", "O", "O", "O", "O", "In", "Al", "In", "Al", "Al", "Ga", "Ga", "Ga"], "cell": [[14.736743, 0.0, 0.0], [0.0, 3.039, 0.0], [3.438924, 0.0, 4.799761]], "positions": [[3.089335, 0.0, 1.100746], [10.900705, 1.5195, 0.989196], [13.217814, 0.0, 0.923237], [5.623313, 1.5195, 1.286931], [8.135733, 0.0, 1.349342], [15.516596, 1.5195, 1.304509], [10.026063, 0.0, 3.420957], [2.610803, 1.5195, 3.532904], [5.0115, -0.0, 3.914418], [12.531622, 1.5195, 3.52075], [15.066749, -0.0, 3.648395], [7.290497, 1.5195, 3.801365], [4.980362, 0.0, 0.026144], [12.569222, 1.5195, -0.038814], [13.206, 0.0, 4.752281], [5.606332, 1.5195, 4.8824], [14.766999, -0.0, 1.838997], [7.291185, 1.5195, 1.963509], [3.436348, -0.0, 2.952761], [10.879495, 1.5195, 2.827583]]}}, {"material": "β-AlIn₀.₅Ga₀.₅O₃", "is_an_ordered_model_of_an_alloy": true, "strains_along_the_cell_vectors_in_the_plane_percent": [-1.62, -0.95], "principal_strains_in_the_plane_percent": [-1.62, -0.95], "strain_along_the_growth_percent": 1.44, "mean_bonds_A": {"In–O": 2.127, "Al–O": 1.968, "Al–O in tetrahedra": 1.788, "Ga–O in tetrahedra": 1.829}, "electronic_permittivity_r2scan": 3.44, "share_of_exact_exchange": 0.291, "orbitals_of_the_edges_r2scan": {"valence": {"O 2p": 0.97, "Al 3p": 0.018}, "conduction": {"O 2s": 0.264, "O 2p": 0.135, "In 5s": 0.232, "In 5p": 0.024, "Al 3s": 0.102, "Al 3p": 0.01, "Ga 4s": 0.229}}, "gap_eV": {"r²SCAN": 2.914, "HSE06": 3.988, "dielectric-dependent hybrid": 5.126, "that hybrid with spin–orbit coupling": 5.128}, "structure_before_relaxing_A": {"symbols": ["O", "O", "O", "O", "O", "O", "O", "O", "O", "O", "O", "O", "In", "Al", "In", "Al", "Al", "Ga", "Al", "Ga"], "cell": [[14.736743, 0.0, 0.0], [0.0, 3.039, 0.0], [3.468076, 0.0, 4.728892]], "positions": [[3.302029, 0.0, 1.02617], [10.670401, 1.5195, 1.02617], [13.068157, 0.0, 1.040356], [5.699786, 1.5195, 1.040356], [8.228465, 0.0, 1.253156], [15.596837, 1.5195, 1.253156], [9.976354, 0.0, 3.475736], [2.607983, 1.5195, 3.475736], [5.136662, 0.0, 3.688536], [12.505033, 1.5195, 3.688536], [14.90279, 0.0, 3.702723], [7.534418, 1.5195, 3.702723], [5.031301, 0.0, 0.028373], [12.399673, 1.5195, 0.028373], [13.173518, 0.0, 4.700519], [5.805146, 1.5195, 4.700519], [14.745646, 0.0, 1.820624], [7.377274, 1.5195, 1.820624], [3.459173, 0.0, 2.908269], [10.827545, 1.5195, 2.908269]]}, "structure_after_relaxing_A": {"symbols": ["O", "O", "O", "O", "O", "O", "O", "O", "O", "O", "O", "O", "In", "Al", "In", "Al", "Al", "Ga", "Al", "Ga"], "cell": [[14.736743, 0.0, 0.0], [0.0, 3.039, 0.0], [3.424913, 0.0, 4.759716]], "positions": [[3.081755, -0.0, 1.149091], [10.918214, 1.5195, 0.984015], [13.233516, 0.0, 0.891192], [5.628904, 1.5195, 1.2705], [8.149829, -0.0, 1.345905], [15.51059, 1.5195, 1.293833], [10.011827, 0.0, 3.413811], [2.651066, 1.5195, 3.465883], [4.928141, -0.0, 3.868524], [12.532752, 1.5195, 3.489216], [15.079901, 0.0, 3.610625], [7.243443, 1.5195, 3.775701], [4.948573, -0.0, 0.042468], [12.594672, 1.5195, -0.066787], [13.213083, 0.0, 4.717248], [5.566984, 1.5195, 4.826503], [14.769479, 0.0, 1.810564], [7.293885, 1.5195, 1.936476], [3.392178, -0.0, 2.949153], [10.867772, 1.5195, 2.823241]]}}], "superlattice": {"thicknesses_A": {"β-Al₀.₇₅In₀.₅Ga₀.₇₅O₃": 14.4, "β-AlIn₀.₅Ga₀.₅O₃": 14.3}, "atoms_held": [1, 4, 7, 10, 13, 16, 19, 22, 25, 28, 31, 34, 37, 40, 43, 46, 49, 52, 55, 58, 61, 64, 67, 70, 73, 76, 79, 82, 85, 88, 91, 94, 97, 100, 103, 106, 109, 112, 115, 118], "structure_before_relaxing_A": {"symbols": ["O", "O", "O", "O", "O", "O", "O", "O", "O", "O", "O", "O", "O", "O", "O", "O", "O", "O", "O", "O", "O", "O", "O", "O", "O", "O", "O", "O", "O", "O", "O", "O", "O", "O", "O", "O", "In", "In", "In", "Al", "Al", "Al", "In", "In", "In", "Al", "Al", "Al", "Al", "Al", "Al", "Ga", "Ga", "Ga", "Ga", "Ga", "Ga", "Ga", "Ga", "Ga", "O", "O", "O", "O", "O", "O", "O", "O", "O", "O", "O", "O", "O", "O", "O", "O", "O", "O", "O", "O", "O", "O", "O", "O", "O", "O", "O", "O", "O", "O", "O", "O", "O", "O", "O", "O", "In", "In", "In", "Al", "Al", "Al", "In", "In", "In", "Al", "Al", "Al", "Al", "Al", "Al", "Ga", "Ga", "Ga", "Al", "Al", "Al", "Ga", "Ga", "Ga"], "cell": [[14.736743, 0.0, 0.0], [0.0, 3.039, 0.0], [5.854768, 0.0, 28.678431]], "positions": [[3.089335, 0.0, 1.100746], [6.528259, 0.0, 5.900507], [9.967183, 0.0, 10.700268], [10.900705, 1.5195, 0.989196], [14.339629, 1.5195, 5.788957], [3.04181, 1.5195, 10.588718], [13.217814, 0.0, 0.923237], [1.919995, 0.0, 5.722998], [5.358919, 0.0, 10.522759], [5.623313, 1.5195, 1.286931], [9.062237, 1.5195, 6.086692], [12.501161, 1.5195, 10.886453], [8.135733, 0.0, 1.349342], [11.574657, 0.0, 6.149103], [15.013581, 0.0, 10.948864], [0.779853, 1.5195, 1.304509], [4.218777, 1.5195, 6.10427], [7.657701, 1.5195, 10.904031], [10.026063, 0.0, 3.420957], [13.464987, 0.0, 8.220718], [16.903911, 0.0, 13.020479], [2.610803, 1.5195, 3.532904], [6.049727, 1.5195, 8.332665], [9.488651, 1.5195, 13.132426], [5.0115, 0.0, 3.914418], [8.450424, 0.0, 8.714179], [11.889348, 0.0, 13.51394], [12.531622, 1.5195, 3.52075], [15.970546, 1.5195, 8.320511], [4.672727, 1.5195, 13.120272], [15.066749, 0.0, 3.648395], [3.76893, 0.0, 8.448156], [7.207854, 0.0, 13.247917], [7.290497, 1.5195, 3.801365], [10.729421, 1.5195, 8.601126], [14.168345, 1.5195, 13.400887], [4.980362, 0.0, 0.026144], [8.419286, 0.0, 4.825905], [11.85821, 0.0, 9.625666], [18.42399, 1.5195, 28.639617], [1.271403, 1.5195, 4.760947], [4.710327, 1.5195, 9.560708], [13.206, 0.0, 4.752281], [16.644924, 0.0, 9.552042], [5.347105, 0.0, 14.351803], [5.606332, 1.5195, 4.8824], [9.045256, 1.5195, 9.682161], [12.48418, 1.5195, 14.481922], [14.766999, 0.0, 1.838997], [3.46918, 0.0, 6.638758], [6.908104, 0.0, 11.438519], [7.291185, 1.5195, 1.963509], [10.730109, 1.5195, 6.76327], [14.169033, 1.5195, 11.563031], [3.436348, 0.0, 2.952761], [6.875272, 0.0, 7.752522], [10.314196, 0.0, 12.552283], [10.879495, 1.5195, 2.827583], [14.318419, 1.5195, 7.627344], [3.0206, 1.5195, 12.427105], [13.398527, 0.0, 15.548374], [16.82344, 0.0, 20.30809], [5.51161, 0.0, 25.067806], [6.498243, 1.5195, 15.383298], [9.923156, 1.5195, 20.143014], [13.348069, 1.5195, 24.90273], [8.813545, 0.0, 15.290475], [12.238458, 0.0, 20.050191], [15.663371, 0.0, 24.809907], [15.945676, 1.5195, 15.669783], [4.633846, 1.5195, 20.429499], [8.058759, 1.5195, 25.189215], [3.729858, 0.0, 15.745188], [7.154771, 0.0, 20.504904], [10.579684, 0.0, 25.26462], [11.090619, 1.5195, 15.693116], [14.515532, 1.5195, 20.452832], [17.940445, 1.5195, 25.212548], [5.591856, 0.0, 17.813094], [9.016769, 0.0, 22.57281], [12.441682, 0.0, 27.332526], [12.967838, 1.5195, 17.865166], [16.392751, 1.5195, 22.624882], [19.817664, 1.5195, 27.384598], [15.244913, 0.0, 18.267807], [18.669826, 0.0, 23.027523], [7.357996, 0.0, 27.787239], [8.112781, 1.5195, 17.888499], [11.537694, 1.5195, 22.648215], [14.962607, 1.5195, 27.407931], [10.65993, 0.0, 18.009908], [14.084843, 0.0, 22.769624], [17.509756, 0.0, 27.52934], [17.560215, 1.5195, 18.174984], [6.248385, 1.5195, 22.9347], [9.673298, 1.5195, 27.694416], [15.265345, 0.0, 14.441751], [3.953515, 0.0, 19.201467], [7.378428, 0.0, 23.961183], [8.174701, 1.5195, 14.332496], [11.599614, 1.5195, 19.092212], [15.024527, 1.5195, 23.851928], [8.793112, 0.0, 19.116531], [12.218025, 0.0, 23.876247], [15.642938, 0.0, 28.635963], [15.883756, 1.5195, 19.225786], [19.308669, 1.5195, 23.985502], [2.142071, 1.5195, 0.066787], [10.349508, 0.0, 16.209847], [13.774421, 0.0, 20.969563], [17.199334, 0.0, 25.729279], [17.610657, 1.5195, 16.335759], [6.298827, 1.5195, 21.095475], [9.72374, 1.5195, 25.855191], [13.70895, 0.0, 17.348436], [17.133863, 0.0, 22.108152], [5.822033, 0.0, 26.867868], [6.447801, 1.5195, 17.222524], [9.872714, 1.5195, 21.98224], [13.297627, 1.5195, 26.741956]]}, "structure_after_relaxing_A": {"symbols": ["O", "O", "O", "O", "O", "O", "O", "O", "O", "O", "O", "O", "O", "O", "O", "O", "O", "O", "O", "O", "O", "O", "O", "O", "O", "O", "O", "O", "O", "O", "O", "O", "O", "O", "O", "O", "In", "In", "In", "Al", "Al", "Al", "In", "In", "In", "Al", "Al", "Al", "Al", "Al", "Al", "Ga", "Ga", "Ga", "Ga", "Ga", "Ga", "Ga", "Ga", "Ga", "O", "O", "O", "O", "O", "O", "O", "O", "O", "O", "O", "O", "O", "O", "O", "O", "O", "O", "O", "O", "O", "O", "O", "O", "O", "O", "O", "O", "O", "O", "O", "O", "O", "O", "O", "O", "In", "In", "In", "Al", "Al", "Al", "In", "In", "In", "Al", "Al", "Al", "Al", "Al", "Al", "Ga", "Ga", "Ga", "Al", "Al", "Al", "Ga", "Ga", "Ga"], "cell": [[14.736743, 0.0, 0.0], [0.0, 3.039, 0.0], [5.854768, 0.0, 28.678431]], "positions": [[3.068766, -0.0, 1.088922], [6.528259, 0.0, 5.900507], [9.969758, 0.0, 10.70125], [10.921368, 1.5195, 0.996168], [14.339629, 1.5195, 5.788957], [3.038118, 1.5195, 10.588069], [13.240905, -0.0, 0.911163], [1.919995, 0.0, 5.722998], [5.356715, -0.0, 10.519542], [5.616625, 1.5195, 1.289156], [9.062237, 1.5195, 6.086692], [12.497245, 1.5195, 10.892654], [8.138746, 0.0, 1.353517], [11.574657, 0.0, 6.149103], [15.009129, 0.0, 10.954536], [0.781328, 1.5195, 1.311308], [4.218777, 1.5195, 6.10427], [7.656826, 1.5195, 10.898232], [10.030765, 0.0, 3.424041], [13.464987, 0.0, 8.220718], [16.896022, 0.0, 13.021443], [2.610005, 1.5195, 3.532042], [6.049727, 1.5195, 8.332665], [9.494882, 1.5195, 13.124962], [5.006592, -0.0, 3.909857], [8.450424, 0.0, 8.714179], [11.900027, 0.0, 13.528993], [12.539425, 1.5195, 3.520024], [15.970546, 1.5195, 8.320511], [4.667409, 1.5195, 13.1108], [15.068711, 0.0, 3.653086], [3.76893, 0.0, 8.448156], [7.207745, -0.0, 13.235345], [7.289942, 1.5195, 3.800393], [10.729421, 1.5195, 8.601126], [14.162051, 1.5195, 13.413039], [4.958978, 0.0, 0.033791], [8.419286, 0.0, 4.825905], [11.858373, 0.0, 9.626295], [18.455084, 1.5195, 28.628614], [1.271403, 1.5195, 4.760947], [4.708552, 1.5195, 9.55805], [13.207788, 0.0, 4.754634], [16.644924, 0.0, 9.552042], [5.348782, -0.0, 14.336631], [5.60236, 1.5195, 4.877975], [9.045256, 1.5195, 9.682161], [12.496171, 1.5195, 14.499539], [14.777771, 0.0, 1.84498], [3.46918, 0.0, 6.638758], [6.907783, -0.0, 11.428111], [7.287099, 1.5195, 1.961856], [10.730109, 1.5195, 6.76327], [14.165075, 1.5195, 11.571369], [3.42962, -0.0, 2.941325], [6.875272, 0.0, 7.752522], [10.328825, 0.0, 12.55439], [10.885439, 1.5195, 2.833427], [14.318419, 1.5195, 7.627344], [3.011098, 1.5195, 12.42692], [13.418128, 0.0, 15.558886], [16.82344, 0.0, 20.30809], [5.509007, -0.0, 25.067216], [6.476465, 1.5195, 15.375964], [9.923156, 1.5195, 20.143014], [13.350978, 1.5195, 24.903313], [8.789804, 0.0, 15.302798], [12.238458, 0.0, 20.050191], [15.665061, 0.0, 24.813248], [15.950588, 1.5195, 15.669856], [4.633846, 1.5195, 20.429499], [8.061943, 1.5195, 25.183762], [3.725603, -0.0, 15.739739], [7.154771, 0.0, 20.504904], [10.583559, -0.0, 25.258761], [11.088822, 1.5195, 15.685949], [14.515532, 1.5195, 20.452832], [17.940802, 1.5195, 25.217701], [5.587477, -0.0, 17.809568], [9.016769, 0.0, 22.57281], [12.450667, -0.0, 27.331739], [12.970064, 1.5195, 17.866714], [16.392751, 1.5195, 22.624882], [19.811869, 1.5195, 27.390966], [15.250086, 0.0, 18.272508], [18.669826, 0.0, 23.027523], [7.349115, -0.0, 27.773083], [8.105985, 1.5195, 17.888527], [11.537694, 1.5195, 22.648215], [14.969477, 1.5195, 27.415812], [10.65826, -0.0, 18.005388], [14.084843, 0.0, 22.769624], [17.510687, 0.0, 27.541964], [17.561504, 1.5195, 18.175979], [6.248385, 1.5195, 22.9347], [9.682252, 1.5195, 27.682423], [15.288215, -0.0, 14.43369], [3.953515, 0.0, 19.201467], [7.377948, -0.0, 23.960725], [8.144065, 1.5195, 14.342681], [11.599614, 1.5195, 19.092212], [15.026535, 1.5195, 23.854376], [8.791602, -0.0, 19.114115], [12.218025, 0.0, 23.876247], [15.641224, 0.0, 28.650776], [15.887295, 1.5195, 19.230558], [19.308669, 1.5195, 23.985502], [2.130675, 1.5195, 0.051221], [10.338538, -0.0, 16.203693], [13.774421, 0.0, 20.969563], [17.199669, 0.0, 25.739573], [17.614026, 1.5195, 16.337918], [6.298827, 1.5195, 21.095475], [9.727352, 1.5195, 25.847314], [13.716095, 0.0, 17.358539], [17.133863, 0.0, 22.108152], [5.809717, -0.0, 26.86656], [6.442722, 1.5195, 17.216156], [9.872714, 1.5195, 21.98224], [13.308189, 1.5195, 26.74169]]}}, "run_times": ["r²SCAN relaxation of a strained layer in the DFT code, 2 runs (20 atoms): 22 to 34 s each on 16 vCPUs (AMD EPYC).", "r²SCAN bands and permittivity of a strained layer in the DFT code, 2 runs (20 atoms): 38 to 53 s each on 16 vCPUs (AMD EPYC).", "r²SCAN, HSE06, dielectric-dependent hybrid and spin–orbit levels of a strained layer in the DFT code, 2 runs (20 atoms): 33 to 96 s each on 16 vCPUs (AMD EPYC).", "r²SCAN relaxation of the superlattice (120 atoms): 56 s on 16 vCPUs (AMD EPYC)."]}